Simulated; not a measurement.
{"fragment": "BOC(CF3)(CHC(CF3)(O))", "formula": "BC5HO2F6", "face": "Rh(111)", "about": "Part of a network of reactions for the thermal atomic layer deposition of Rh on itself. The slab was cut from the crystal at rev-vdW-DF2's lattice (a = 3.811 Å), and is 6.6 Å thick, with its lowest 50% of atoms held. In rev-vdW-DF2's tests of this slab with Cl, CO and an adatom, a finer k-mesh than the energies' moved an energy of adsorption by up to 0.01 eV (0.6%), a wider cell (where the site was the same) by 0.04 eV (2.1%), and more held layers by 0.06 eV (3.0%), where the percentages are of those energies' mean size. The clean slab has no moment in rev-vdW-DF2, but r²SCAN+rVV10 has a magnetic state that is 3 meV an atom lower, which isn't used.", "method": "Plane-wave PAW DFT. rev-vdW-DF2 made the structures and vibrations, from starts that learned potentials proposed, and r²SCAN+rVV10, optB88-vdW and RPBE are single points on those structures. optB88-vdW is close kin to rev-vdW-DF2, so their agreement shows little, and RPBE has no dispersion, so it binds large fragments too weakly. A star marks what is adsorbed. Each fragment is alone in its cell on a clean face, where a film that grows is crowded and rough. Energies are electronic, with no zero-point energy unless they say so. The slab is Rh100, with its lowest 50 atoms held, in a cell of 1.57 nm² by 25 Å, with a dipole correction. Its k-mesh is 2×2 shifted for structures and 3×3 for energies, which are extrapolated from a Gaussian smearing of 0.2 eV. Each energy had a search for lower electronic states. rev-vdW-DF2's also tested for a magnet, and the other methods have spin only where it found one. Free molecules and solids were relaxed in rev-vdW-DF2 too, in cells and meshes of their own, and each method has one cutoff for them and the slab. Atoms count as bonded within 1.22 times the sum of their covalent radii plus 0.1 Å, and hollows of different stacking aren't told apart. Wavenumbers are with the slab held still, so by the reduced mass the stretch of a bond to one of its atoms is too low, by up to about half where that atom is much the lighter.", "search": "The learned potential PET-MAD relaxed 112 starts, which were made by docking it at random sites. It then tried 96 changes to the lowest. Another learned potential relaxed 144 more starts. DFT relaxed 4 of the proposed structures.", "known_errors": ["Against 9 binding energies of H, O and small molecules on Ru, Rh and Ir, derived from measurements, the mean absolute error was 0.33 eV (29% of the mean size) in rev-vdW-DF2, 0.49 (43%) in r²SCAN+rVV10, 0.33 (29%) in optB88-vdW and 0.29 (25%) in RPBE. In rev-vdW-DF2, all of them were too strong. RPBE's error is mostly that of NH₃ and two alkanes, which it binds too weakly or not at all. In rev-vdW-DF2, 7 differences between them of over 0.2 eV (0.61 on average) were 25% off, and 100% had the right sign. So rev-vdW-DF2 missed our pass mark (0.2 eV and 25%, with differences under 50% off and 85% right in sign). Trends between faces are barely tested. No measured case had a halogen, a precursor or a large ligand, or was on Mo or a compound.", "A random 75 early fragments were searched again, about three times as hard and from another seed. In rev-vdW-DF2 that found a state over 0.1 eV lower (3% of a mean formation energy) in 6 of them, by at most 0.8 eV. The larger ones among them had had about 50 to 65 starts on PET-MAD, where later ones have 112."], "first_starts_that_became_something_else_on_PET-MAD": {"cyclo[BC(CF3)(CHC(CF3)(O))O]*": 31, "BOC(CF3)(CHC(CF2)(O))* + F*": 1, "cyclo[BOC(CF3)CHC(CF3)O]*": 1, "cyclo[BC(CF3)(CHC(CF2)(O))O]* + F*": 1}, "formation_energy_eV": {"reaction": "BH3(g) + 2 H2O(g) + 5 CH4(g) + 6 HF(g) → BOC(CF3)(CHC(CF3)(O))* + 16 H2(g)", "rev-vdW-DF2": 6.08, "r²SCAN+rVV10": 6.29, "optB88-vdW": 5.91, "RPBE": 9.91, "range": "4.00 eV, 57% of their mean size (0.38 eV without RPBE)", "signs": "agree"}, "in_rev-vdW-DF2": {"bonded": "B to 3 Rh; C to 1 Rh (×3); O to 2 Rh", "bonds_to_the_slab_Å": {"B1–Rh(s)": [2.06, 2.1, 2.11], "C3–Rh(s)": [2.15], "C4–Rh(s)": [2.23], "C6–Rh(s)": [2.08], "O7–Rh(s)": [2.2, 2.21]}, "own_bonds_Å": {"B1–O2": 1.38, "O2–C3": 1.42, "C3–C4": 1.44, "C4–C6": 1.48, "C6–O7": 1.37, "C6–C8": 1.53, "C8–F9": 1.36, "C8–F10": 1.35, "C8–F11": 1.35, "C3–C12": 1.53, "C12–F13": 1.35, "C12–F14": 1.35, "C12–F15": 1.35}, "bader_charge_e": -0.5, "bader_charges_e": {"B1": 0.99, "O2": -1.26, "C3": 0.43, "C4": -0.07, "C6": 0.52, "O7": -0.93, "C8": 1.74, "F9": -0.64, "F10": -0.61, "F11": -0.64, "C12": 1.76, "F13": -0.64, "F14": -0.64, "F15": -0.61}, "work_function_eV": {"clean": 5.42, "with_it": 5.68}, "d_band_centre_of_the_bonded_atoms_when_clean_eV": -1.77, "largest_move_of_a_slab_atom_Å": 0.32, "wavenumbers_cm-1": "51 56 58 61 69 80 116 155 198 210 225 251 292 326 358 364 389 399 420 439 463 482 511 545 559 604 639 682 730 754 769 880 948 975 1065 1075 1083 1095 1132 1161 1174 1210 1230 1391 3064", "poses_and_their_eV_above_it_on_the_structures_mesh": [["B to 3 Rh; C to 1 Rh (×3); O to 2 Rh", 0.0], ["B to 3 Rh; C to 1 Rh (×3); O to 1 Rh", 0.11], ["B to 3 Rh; C to 1 Rh (×2); C to 2 Rh; O to 1 Rh", 0.11], ["B to 3 Rh; C to 1 Rh (×3); O to 2 Rh", 0.14]], "structure_Å": "B1 0.00 0.00 1.36; O2 -0.64 0.35 2.52; C3 -1.84 1.08 2.34; C4 -1.84 2.51 2.20; H5 -2.70 3.03 2.63; C6 -0.67 3.40 2.00; O7 0.57 2.84 1.77; C8 -0.60 4.52 3.04; F9 -1.77 5.19 3.14; F10 -0.32 4.01 4.26; F11 0.37 5.43 2.77; C12 -2.90 0.48 3.26; F13 -3.15 -0.82 2.98; F14 -4.07 1.16 3.20; F15 -2.48 0.53 4.55; Rh(s) -1.24 -0.89 -0.03; Rh(s) 0.24 1.58 0.00; Rh(s) 1.51 -0.82 0.14; Rh(s) -2.47 1.50 0.32; Rh(s) -1.19 3.91 0.05; Rh(s) 1.55 3.86 0.07"}, "run_times": ["a search for a fragment's poses with the learned potential PET-MAD (115 atoms): 982 s on 16 vCPUs (AMD EPYC).", "relaxations with a learned potential, and not DFT (115 atoms): 31 s on one shared H100.", "rev-vdW-DF2 relaxation of a slab, 5 runs (100 to 115 atoms): 59 to 466 s each on 16 vCPUs (AMD EPYC, Intel Xeon).", "rev-vdW-DF2 single point on a slab, with a search for lower electronic states, 3 runs (100 to 115 atoms): 37 to 1,604 s each on 16 vCPUs (AMD EPYC, Intel Xeon).", "r²SCAN+rVV10 single point on a slab, with a search for lower electronic states, 2 runs (100 to 115 atoms): 352 to 555 s each on 16 vCPUs (AMD EPYC, Intel Xeon).", "optB88-vdW single point on a slab, with a search for lower electronic states, 2 runs (100 to 115 atoms): 75 to 145 s each on 16 vCPUs (AMD EPYC, Intel Xeon).", "RPBE single point on a slab, with a search for lower electronic states, 2 runs (100 to 115 atoms): 57 to 102 s each on 16 vCPUs (AMD EPYC).", "rev-vdW-DF2 force constants of an adsorbate by finite differences in the DFT code, 3 runs (115 atoms): 1,001 to 1,574 s each on 16 vCPUs (AMD EPYC)."]}